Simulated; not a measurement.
{"formula": "Sc2Au4ZnSn", "space_group": "R-3m", "property": "electric field gradients and quadrupole couplings", "method": {"name": "r²SCAN", "program": "dft", "known_error": "These runs use's own PAW data, which differ from the ground state's."}, "notes": ["The gradients are for atoms at rest. Vzz is the tensor's principal value of largest size. A coupling is the size of eQVzz/h, for the isotope's tabulated quadrupole moment Q (Stone, IAEA, INDC(NDS)-0833, 2021). A site's number counts its element's sites in the structure's order.", "Spin–orbit coupling is left out, which can move the gradients at and beside Au and Sn. In our tests it moved some heavy elements' by next to nothing, and Bi's in Bi₂Se₃ by over half."], "caution": "Some of these results are doubtful; see the notes after them.", "structure": {"cell": {"a": 4.693, "c": 23.228}, "sites": [["Sc", "6c", 0, 0, 0.2483], ["Au", "6c", 0, 0, 0.1164], ["Au", "6c", 0, 0, 0.3675], ["Zn", "3a", 0, 0, 0], ["Sn", "3b", 0, 0, 0.5]], "relaxed_in": "r²SCAN", "starting_structure": "a calculated one from the Alexandria database"}, "values": {"sites": {"Sc": {"Vzz_1e21_V_per_m2": 0.58, "asymmetry": 0.0, "isotope": "45Sc", "quadrupole_coupling_size_MHz": 3.11, "highest_NQR_line_MHz": 0.666}, "Au1": {"Vzz_1e21_V_per_m2": -4.26, "asymmetry": 0.0, "Vzz_axis": "along c (towards a neighbouring Zn)", "isotope": "197Au", "quadrupole_coupling_size_MHz": 56.4, "highest_NQR_line_MHz": 28.2}, "Au2": {"Vzz_1e21_V_per_m2": 8.58, "asymmetry": 0.0, "Vzz_axis": "along c (along its bonds to Sc and Sn)", "isotope": "197Au", "quadrupole_coupling_size_MHz": 114, "highest_NQR_line_MHz": 56.8}, "Zn": {"Vzz_1e21_V_per_m2": -1.36, "asymmetry": 0.0, "isotope": "67Zn", "quadrupole_coupling_size_MHz": 4.01, "highest_NQR_line_MHz": 1.2}, "Sn": {"Vzz_1e21_V_per_m2": 2.38, "asymmetry": 0.0}}}, "ground_state": {"method": "r²SCAN", "program": "dft", "energy_above_hull_meV_per_atom": 81, "magnetic_order": "none"}, "notes_on_the_results": {"notes": ["By Löwdin's projections in the DFT code, Au1's d orbitals hold 9.64 electrons, and dxy + dx²−y² − (dxz + dyz)/2 − dz² is −0.04, with z along the axis of Vzz; Au2's d orbitals hold 9.69 electrons, and dxy + dx²−y² − (dxz + dyz)/2 − dz² is +0.03, with z along the axis of Vzz. These counts move charge from anions to cations, so they compare only between sites with like neighbours, and to about 0.03 electron. A positive imbalance makes Vzz more positive, but uneven p orbitals, which aren't counted, often outweigh it.", "The gradient at Au1 and Au2 is less sure than the known error says. Those of linear gold(I) were 11 to 38% too small, and those of square-planar gold(III) up to 1.9 mm/s off, most of all where the measured one is near zero.", "At Sc, Zn and Sn, a coarser mesh of k-points may change the gradient by up to a quarter, or by 0.04 × 10²¹ V/m² where it is small."]}, "run_times": {"this_property": ["r²SCAN single point with electric field gradients (8 atoms, 2,916 k-points): 64 s on 4 vCPUs (Intel Xeon).", "r²SCAN single point with electric field gradients on a coarser k-mesh as a check (8 atoms, 1,372 k-points): 1.9 min on 4 vCPUs (Intel Xeon).", "r²SCAN single point (8 atoms, 784 k-points): 24 s on 4 vCPUs (AMD EPYC).", "Together these used 13 vCPU-minutes."]}}